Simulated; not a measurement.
{"formula": "Sr4Ni", "space_group": "Cmce", "property": "relaxed structure and formation energy", "method": {"name": "r²SCAN+rVV10", "program": "dft", "known_error": "On layered crystals in our tests, it missed measured formation enthalpies by 0.08 eV per atom and volumes by 1.9% on average. Its competing phases and elements may have used any of our builds. Put on one zero, their energies agreed within 0.13 meV per atom in nine of ten, but about one magnetic run in fifty ended in another state."}, "notes": ["A learned potential took the relaxation's first steps, and DFT finished it. No distortion of lower symmetry was looked for, except any that an order of spins or orbitals brings, so the crystal may be unstable against one.", "The hull is built from a list of measured and predicted phases of these elements, in the same method. Most of those were relaxed by a learned potential and then loosely by DFT, which in a few left the potential's cell as it was.", "In our tests the cohesive energies of 22 transition metals missed by 0.4 eV per atom on average, and a compound carries its elements' errors in proportion.", "The states at the Fermi level are averaged over about 0.1 eV.", "A label such as Sr1 counts that element's sites, in the structure's order.", "Our list of phases has no other structure of this formula, so none was compared."], "caution": "Some of these results are doubtful; see the notes after them.", "structure": {"cell": {"a": 8.428, "b": 14.849, "c": 7.015}, "sites": [["Sr", "8e", 0.25, 0.0772, 0.25], ["Sr", "8f", 0, 0.1642, 0.7745], ["Ni", "4a", 0, 0, 0]], "relaxed_in": "r²SCAN+rVV10", "before_relaxation": {"source": "a calculated one from the Alexandria database", "space_group": "Cmce", "cell": {"a": 8.48, "b": 14.843, "c": 7.017}, "sites": [["Sr", "8e", 0.25, 0.0783, 0.25], ["Sr", "8f", 0, 0.1641, 0.7704], ["Ni", "4a", 0, 0, 0]]}}, "values": {"formation_energy_eV_per_atom": 0.044, "energy_above_hull_meV_per_atom": 52, "cohesive_energy_eV_per_atom": 2.49, "band_gap_eV": 0.0, "states_at_fermi_level_per_eV_per_atom": 0.66, "unenhanced_sommerfeld_coefficient_mJ_per_K2_per_mol_of_atoms": 1.56, "density_g_per_cm3": 3.1, "volume_Å3_per_atom": 43.9, "magnetic_order": "none", "dimensions_of_bonding": 2, "is_polar": false, "nearest_neighbours_Å": {"Sr–Ni": 2.91}, "neighbours": {"Sr1": "2 Ni at 2.97 Å (135° apart)", "Sr2": "1 Ni at 2.91 Å", "Ni": "6 Sr (2 at 2.91 and 4 at 2.97 Å) [octahedron]"}, "lowest_mixture_of_other_formulas": [{"formula": "Sr", "share_of_atoms": 0.667}, {"formula": "Sr2Ni3", "space_group": "P-3m1", "share_of_atoms": 0.333, "formation_energy_eV_per_atom": -0.024, "structure_is_from": "OQMD"}], "energy_above_that_mixture_meV_per_atom": 52}, "notes_on_the_results": {"notes": ["The strongest bonds, judged by their lengths, form layers, and the shortest contact between those is Sr–Sr at 4.34 Å.", "The formation energy is relative to fcc Sr (ferromagnetic in r²SCAN+rVV10, unlike the real metal; the moments lower that metal by about 8 meV per Sr atom) and ferromagnetic fcc Ni.", "The relaxed crystal is itself among the listed phases, one from Alexandria.", "No lower state came from starting with parallel spins. The relaxation ended with a net 0.15 μB in its cell of 10 atoms, which counts as only a trace, so the final run had no spin.", "The Sr–Sr contact of 4.34 Å isn't counted as a bond, but is at most 5% longer than the bonds in Sr metal, so the crystal's bonding may well be three-dimensional after all."]}, "run_times": {"relaxation_and_ground_state": ["The learned potential PET-OMat, first guess at the structure, which DFT may not use (10 atoms): 10 s on 4 vCPUs (AMD EPYC).", "r²SCAN+rVV10 single point, 2 runs (10 atoms): 16 s (120 k-points, light settings) and 61 s (24 k-points, spin-polarised) on 4 vCPUs (AMD EPYC).", "r²SCAN+rVV10 single point, 2 runs (10 atoms, 120 k-points, spin-polarised, light settings): 20 to 38 s each on 16 vCPUs (AMD EPYC).", "r²SCAN+rVV10 relaxation, 2 runs (10 atoms): 16 s (192 k-points, 4 steps) and 2.0 min (90 k-points, spin-polarised, 5 steps) on 16 vCPUs (AMD EPYC).", "r²SCAN+rVV10 single point with band energies (10 atoms, 120 k-points, bands at 114 k-points): 23 s on 16 vCPUs (AMD EPYC).", "Together these used 64 vCPU-minutes."]}}